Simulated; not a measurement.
{"formula": "Fe2In2O7", "space_group": "Fd-3m", "property": "magnetic ordering temperature, exchange couplings and magnons", "method": {"name": "r²SCAN linear response, with a classical Monte Carlo", "program": "The DFT code and UppASD 6.0.2"}, "notes": ["These values belong to the calculated collinear order, which may well not be the real one, and another order would have others.", "The spins are turned slightly, with all the electrons free to relax, and the energy is mapped on E = −Σ J e·e over pairs of unit vectors, so a positive J favours parallel spins.", "The response leaves out the U with which the crystal was relaxed.", "The model leaves out anisotropy, which can hold a collinear order against a small gain.", "The Curie–Weiss temperature is much rougher than an ordering temperature, and can have the wrong sign where couplings compete.", "A coupling's neighbours are the number of such pairs that an atom of its first site has, on average.", "An element's sites are numbered as they come in the structure.", "The remaining notes are on the crystal's structure and ground state.", "r²SCAN+U can choose the wrong magnetic order, or give one to a crystal that really has none."], "caution": "Some of these results are doubtful; see the notes after them.", "structure": {"origin_choice": 2, "cell": {"a": 9.836}, "sites": [["Fe", "16c", 0, 0, 0], ["In", "16d", 0.5, 0.5, 0.5], ["O", "8b", 0.375, 0.375, 0.375], ["O", "48f", 0.3338, 0.125, 0.125]], "relaxed_in": "r²SCAN+U (U = 2.5 eV on Fe)", "starting_structure": "a guess, made by putting other elements into another crystal's structure, and relaxing or resizing it with learned potentials"}, "values": {"curie_temperature_K": null, "mean_field_temperature_K": null, "curie_weiss_temperature_K": -301, "model_keeps_the_order": false, "magnon_bandwidth_meV": null, "mean_spins_with_what_they_induce_μB": {"Fe": 3.99}, "chief_couplings": [{"pair": "Fe–Fe", "distance_Å": 3.48, "neighbours": 6, "J_meV": -11.5}, {"pair": "Fe–Fe", "distance_Å": 6.02, "neighbours": 12, "J_meV": 0.42}, {"pair": "Fe–Fe", "distance_Å": 6.96, "neighbours": 6, "J_meV": -1.7}, {"pair": "Fe–Fe", "distance_Å": 6.96, "neighbours": 6, "J_meV": 0.1}, {"pair": "Fe–Fe", "distance_Å": 9.2, "neighbours": 24, "J_meV": 0.28}, {"pair": "Fe–Fe", "distance_Å": 10.43, "neighbours": 6, "J_meV": -1.9}, {"pair": "Fe–Fe", "distance_Å": 10.43, "neighbours": 12, "J_meV": 0.3}]}, "ground_state": {"method": "r²SCAN+U", "program": "dft", "energy_above_hull_meV_per_atom": 113, "magnetic_order": "ferromagnetic", "kind_of_order_is_decided_in_this_method": false}, "notes_on_the_results": {"notes": ["An oxide or a halide without a gap is often a false metal, whose couplings can be far from the real crystal's.", "In this calculation it is a metal. The moment on O2 (0.12 μB) counts as induced, and not as a spin. Induced moments are by Hirshfeld's partitioning.", "All of one atom's couplings add up to: Fe −77.7 meV. The model fades them out between 12 and 24 Å, and each sum is of the faded ones, though the chief couplings are given whole.", "Cooled in UppASD, the model ends in a spiral with a period of about 6.9 Å, 54 meV per spin below this order. In that state the Fe–Fe pairs at 3.48 Å that are parallel in this order have a mean cosine of −0.33, and the Fe–Fe pairs at 10.43 Å that are parallel in this order have a mean cosine of −0.25.", "In a classical Monte Carlo (UppASD) the cooled state orders at 37 K, against 118 K in mean field. Since that state isn't the collinear order that was calculated, neither of its temperatures is given as a value. Couplings from small turns may not hold so far from the calculated order, so they suggest only that turning some spins would lower it.", "The response is on a k-mesh of 343 points, with a smearing of 0.1 eV.", "A metal's distant couplings converge slowly. In our test on 142 metals of up to 16 atoms, by the force theorem, a k-mesh 1.5 times as fine, with the couplings faded out by 36 Å, changed the mean-field temperature by a median 1%. It changed those stiffnesses and magnon speeds that we would give as values by a median 3%, and one in ten by over 14%, and it reversed the order's stability against small turns in 9 of the metals.", "The remaining notes are on the crystal's structure and ground state.", "The magnetic order is undecided, since the lowest states are too close to rank with confidence.", "The Fe ions lie on a symmetry axis and, by a rough count from the net moment, may have their d level partly filled, and no run started from a Jahn–Teller distortion that alternates from ion to ion. So r²SCAN+U could have missed a gap that needs such a distortion, or an order of the orbitals or charges.", "The crystal comes out as a metal with its U, which suits insulators: a U favours moments, and an order of charges or orbitals that would open a gap can be missed."]}, "run_times": {"this_property": ["r²SCAN single point (22 atoms, 4×4×4 k-mesh, spin-polarised, light settings): 20 s on 4 vCPUs (AMD EPYC).", "r²SCAN single point with exchange couplings (22 atoms, 7×7×7 k-mesh, spin-polarised): 13 min on 8 vCPUs (Intel Xeon).", "UppASD, classical Heisenberg Monte Carlo temperature scan with the model's ground state (4 spins and 1,948 couplings per cell, supercells of some thousands of spins): 7.8 min on 2 vCPUs (Intel Xeon).", "Together these used 2.1 vCPU-hours."]}}